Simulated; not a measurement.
{"material": "amorphous Si₀.₉Er₀.₁O₁.₆₇N₀.₁₉ on GaN", "family": "amorphous insulators on GaN and silicon carbide", "design": {"channel": "GaN", "host": "Si", "guest": "Er", "share": 0.1, "nitrogen": 0.1}, "what": "one periodic stack of amorphous Si₀.₉Er₀.₁O₁.₆₇N₀.₁₉ and GaN(0001), with two interfaces", "formula": "Er4Ga120H18N128O79Si38", "method": "Quenched from the melt with the learned potential PET-MAD, and partly relaxed in r²SCAN (our DFT code) with the channel's inner planes held. The barriers use this stack's line-up, HSE06 edges for the channel, and dielectric-dependent PBE0 edges for the vibrating glass. The channel is two mirrored halves, whose backs are capped with hydrogen and face each other across a gap.", "check_against_measurements": {"summary": "Barriers for holes were compared with 18 photoemission values from three groups, mostly of simple oxides on GaN. A change of insulator within one group's values was 0.63 eV off, against 1.03 eV for predicting no change, but among the metal oxides alone it was hardly better than predicting no change. Barriers for electrons failed the same check (1.6 eV off, no better than no change), and oxynitrides, the interface's own dipole and the other properties are unchecked.", "properties": {"barrier for holes": {"bar": "missed, with an error in a change of 0.63 eV, where 0.5 was allowed and predicting no change gives 1.03", "least_change_taken_as_resolved": "0.65 eV"}}, "failed": {"barrier for electrons": "an error in a change of 1.63 eV, against a bar of 0.50 and 1.60 for predicting no change"}}, "known_limit": "Against 12 measured cases on GaN and SiC, ten of this method's conduction edges were within about 0.8 eV, as often high as low. MgO's was about 3 eV too low, and that of an oxide of Al and Ti 1.5 eV too high. So a change in the barrier for electrons between insulators was no better than predicting none. Where our DFT code holds a lanthanide's 4f shell in the core, it uses pslibrary's PAW files with an added f projector. That projector was set by agreement with VASP, so a repeat in VASP isn't wholly independent.", "caveats": ["The learned potential treated Er as Y. DFT has Er with its 4f shell in the core, so the edges leave out any 4f levels.", "By our own rule, a cell is partly crystallised if its cations' strongest Bragg peak is over half a perfect crystal's. Glassy ones have 0.15 to 0.4 of it, and some lie between.", "The hybrid's gaps of these glasses can miss those of real films by about 2 eV either way. Silica's is 9.9 eV against a measured 8.9 (Afanas'ev and Stesmans, 2000), and MgO's barriers on GaN are 2.3 eV for holes and 0.1 for electrons, against a measured 1.2 and 2.8 (Supardan and colleagues, 2019)."], "against_photoemission": "This very pair wasn't compared. In the check's SiO₂ on GaN, the barrier for holes is within 0.1 eV of the median of 2 series of measurements (whose values span 1.2 eV). Nitrogen moves the valence edge, and this design may miss by another amount.", "quench_ps": 13.8, "partly_crystallised": false, "strongest_bragg_peak_of_the_cations": 0.196, "barriers_ev": {"electrons": 4.338, "holes": 0.251}, "r2scan_gap_at_one_k_point_ev": 0.47, "largest_force_left_ev_angstrom": 0.092, "structure_from_learned_potential": {"lattice_angstrom": [[9.567, 5.524, 0.0], [-9.567, 5.524, 0.0], [0.0, 0.0, 47.684]], "sites_fractional": [["Ga", 0.0021, 0.5071, 0.5814], ["Ga", 0.1733, 0.8411, 0.5887], ["Ga", 0.0103, 0.0069, 0.5905], ["Ga", 0.1714, 0.3369, 0.589], ["Ga", 0.3276, 0.6654, 0.5901], ["Ga", 0.3401, 0.1738, 0.59], ["Ga", 0.5008, 0.5006, 0.5873], ["Ga", 0.6628, 0.8312, 0.5898], ["Ga", 0.5012, 0.0133, 0.5886], ["Ga", 0.6723, 0.3444, 0.5845], ["Ga", 0.8362, 0.6754, 0.5871], ["Ga", 0.8342, 0.1712, 0.5854], ["N", 0.1684, 0.6721, 0.5736], ["N", 0.335, 0.0078, 0.5742], ["N", 0.1708, 0.1717, 0.5743], ["N", 0.3347, 0.5047, 0.5755], ["N", 0.499, 0.8392, 0.5779], ["N", 0.5019, 0.3367, 0.5738], ["N", 0.6656, 0.6716, 0.574], ["N", 0.8341, 0.0012, 0.5785], ["N", 0.6738, 0.1736, 0.5731], ["N", 0.8399, 0.5124, 0.5726], ["N", 0.0059, 0.8405, 0.5755], ["N", 0.0018, 0.3376, 0.5758], ["Ga", 0.1689, 0.6695, 0.5329], ["Ga", 0.3334, 0.0019, 0.534], ["Ga", 0.1678, 0.1668, 0.5343], ["Ga", 0.3335, 0.5007, 0.5343], ["Ga", 0.4997, 0.8341, 0.5351], ["Ga", 0.4983, 0.3327, 0.5334], ["Ga", 0.666, 0.667, 0.5336], ["Ga", 0.8338, 0.9987, 0.5345], ["Ga", 0.6667, 0.1667, 0.5328], ["Ga", 0.8332, 0.5019, 0.5321], ["Ga", 0.0017, 0.8349, 0.5344], ["Ga", 0.0012, 0.333, 0.5331], ["N", 0.0, 0.5, 0.5205], ["N", 0.1667, 0.8333, 0.5205], ["N", 0.0, 0.0, 0.5205], ["N", 0.1667, 0.3333, 0.5205], ["N", 0.3333, 0.6667, 0.5205], ["N", 0.3333, 0.1667, 0.5205], ["N", 0.5, 0.5, 0.5205], ["N", 0.6667, 0.8333, 0.5205], ["N", 0.5, 0.0, 0.5205], ["N", 0.6667, 0.3333, 0.5205], ["N", 0.8333, 0.6667, 0.5205], ["N", 0.8333, 0.1667, 0.5205], ["Ga", 0.0, 0.5, 0.4795], ["Ga", 0.1667, 0.8333, 0.4795], ["Ga", 0.0, 0.0, 0.4795], ["Ga", 0.1667, 0.3333, 0.4795], ["Ga", 0.3333, 0.6667, 0.4795], ["Ga", 0.3333, 0.1667, 0.4795], ["Ga", 0.5, 0.5, 0.4795], ["Ga", 0.6667, 0.8333, 0.4795], ["Ga", 0.5, 0.0, 0.4795], ["Ga", 0.6667, 0.3333, 0.4795], ["Ga", 0.8333, 0.6667, 0.4795], ["Ga", 0.8333, 0.1667, 0.4795], ["N", 0.1667, 0.6667, 0.466], ["N", 0.3333, 1.0, 0.466], ["N", 0.1667, 0.1667, 0.466], ["N", 0.3333, 0.5, 0.466], ["N", 0.5, 0.8333, 0.466], ["N", 0.5, 0.3333, 0.466], ["N", 0.6667, 0.6667, 0.466], ["N", 0.8333, 1.0, 0.466], ["N", 0.6667, 0.1667, 0.466], ["N", 0.8333, 0.5, 0.466], ["N", 0.0, 0.8333, 0.466], ["N", 1.0, 0.3333, 0.466], ["Ga", 0.1667, 0.6667, 0.425], ["Ga", 0.3333, 1.0, 0.425], ["Ga", 0.1667, 0.1667, 0.425], ["Ga", 0.3333, 0.5, 0.425], ["Ga", 0.5, 0.8333, 0.425], ["Ga", 0.5, 0.3333, 0.425], ["Ga", 0.6667, 0.6667, 0.425], ["Ga", 0.8333, 1.0, 0.425], ["Ga", 0.6667, 0.1667, 0.425], ["Ga", 0.8333, 0.5, 0.425], ["Ga", 0.0, 0.8333, 0.425], ["Ga", 1.0, 0.3333, 0.425], ["N", 0.0, 0.5, 0.4116], ["N", 0.1667, 0.8333, 0.4116], ["N", 0.0, 0.0, 0.4116], ["N", 0.1667, 0.3333, 0.4116], ["N", 0.3333, 0.6667, 0.4116], ["N", 0.3333, 0.1667, 0.4116], ["N", 0.5, 0.5, 0.4116], ["N", 0.6667, 0.8333, 0.4116], ["N", 0.5, 0.0, 0.4116], ["N", 0.6667, 0.3333, 0.4116], ["N", 0.8333, 0.6667, 0.4116], ["N", 0.8333, 0.1667, 0.4116], ["Ga", 0.0, 0.5, 0.3705], ["Ga", 0.1667, 0.8333, 0.3705], ["Ga", 0.0, 0.0, 0.3705], ["Ga", 0.1667, 0.3333, 0.3705], ["Ga", 0.3333, 0.6667, 0.3705], ["Ga", 0.3333, 0.1667, 0.3705], ["Ga", 0.5, 0.5, 0.3705], ["Ga", 0.6667, 0.8333, 0.3705], ["Ga", 0.5, 0.0, 0.3705], ["Ga", 0.6667, 0.3333, 0.3705], ["Ga", 0.8333, 0.6667, 0.3705], ["Ga", 0.8333, 0.1667, 0.3705], ["N", 0.1667, 0.6667, 0.3571], ["N", 0.3333, 1.0, 0.3571], ["N", 0.1667, 0.1667, 0.3571], ["N", 0.3333, 0.5, 0.3571], ["N", 0.5, 0.8333, 0.3571], ["N", 0.5, 0.3333, 0.3571], ["N", 0.6667, 0.6667, 0.3571], ["N", 0.8333, 1.0, 0.3571], ["N", 0.6667, 0.1667, 0.3571], ["N", 0.8333, 0.5, 0.3571], ["N", 0.0, 0.8333, 0.3571], ["N", 1.0, 0.3333, 0.3571], ["H", 0.3333, 1.0, 0.3357], ["H", 0.1667, 0.1667, 0.3357], ["H", 0.3333, 0.5, 0.3357], ["H", 0.5, 0.8333, 0.3357], ["H", 0.6667, 0.6667, 0.3357], ["H", 0.6667, 0.1667, 0.3357], ["H", 0.8333, 0.5, 0.3357], ["H", 0.0, 0.8333, 0.3357], ["H", 1.0, 0.3333, 0.3357], ["Ga", 0.0051, 0.5006, 0.0024], ["Ga", 0.1692, 0.8313, 0.0011], ["Ga", 0.9931, 0.9923, 0.9993], ["Ga", 0.1715, 0.3317, 0.0058], ["Ga", 0.3357, 0.6673, 0.9983], ["Ga", 0.3308, 0.1595, 0.9977], ["Ga", 0.5176, 0.4946, 0.995], ["Ga", 0.6675, 0.8329, 0.0012], ["Ga", 0.5016, 0.9956, 0.0013], ["Ga", 0.681, 0.3278, 0.0002], ["Ga", 0.8385, 0.6702, 0.0065], ["Ga", 0.8378, 0.1679, 0.9974], ["N", 0.1713, 0.6647, 0.0149], ["N", 0.3363, 0.9991, 0.013], ["N", 0.1649, 0.1611, 0.0129], ["N", 0.3454, 0.4988, 0.0094], ["N", 0.4981, 0.8297, 0.0146], ["N", 0.505, 0.3252, 0.0109], ["N", 0.6677, 0.6627, 0.013], ["N", 0.8319, 0.9974, 0.0144], ["N", 0.6677, 0.1581, 0.0139], ["N", 0.8372, 0.503, 0.0144], ["N", 0.0048, 0.8346, 0.0147], ["N", 0.006, 0.333, 0.014], ["Ga", 0.168, 0.6669, 0.0549], ["Ga", 0.3344, 0.0004, 0.0542], ["Ga", 0.1662, 0.1641, 0.0547], ["Ga", 0.3369, 0.5023, 0.0539], ["Ga", 0.4996, 0.8333, 0.0548], ["Ga", 0.5003, 0.332, 0.0531], ["Ga", 0.6651, 0.6662, 0.0547], ["Ga", 0.8329, 1.0, 0.0544], ["Ga", 0.6669, 0.1649, 0.0545], ["Ga", 0.8334, 0.4994, 0.0557], ["Ga", 0.0018, 0.835, 0.0555], ["Ga", 0.9989, 0.3321, 0.0552], ["N", 0.0, 0.5, 0.0679], ["N", 0.1667, 0.8333, 0.0679], ["N", 0.0, 0.0, 0.0679], ["N", 0.1667, 0.3333, 0.0679], ["N", 0.3333, 0.6667, 0.0679], ["N", 0.3333, 0.1667, 0.0679], ["N", 0.5, 0.5, 0.0679], ["N", 0.6667, 0.8333, 0.0679], ["N", 0.5, 0.0, 0.0679], ["N", 0.6667, 0.3333, 0.0679], ["N", 0.8333, 0.6667, 0.0679], ["N", 0.8333, 0.1667, 0.0679], ["Ga", 0.0, 0.5, 0.1089], ["Ga", 0.1667, 0.8333, 0.1089], ["Ga", 0.0, 0.0, 0.1089], ["Ga", 0.1667, 0.3333, 0.1089], ["Ga", 0.3333, 0.6667, 0.1089], ["Ga", 0.3333, 0.1667, 0.1089], ["Ga", 0.5, 0.5, 0.1089], ["Ga", 0.6667, 0.8333, 0.1089], ["Ga", 0.5, 0.0, 0.1089], ["Ga", 0.6667, 0.3333, 0.1089], ["Ga", 0.8333, 0.6667, 0.1089], ["Ga", 0.8333, 0.1667, 0.1089], ["N", 0.1667, 0.6667, 0.1224], ["N", 0.3333, 1.0, 0.1224], ["N", 0.1667, 0.1667, 0.1224], ["N", 0.3333, 0.5, 0.1224], ["N", 0.5, 0.8333, 0.1224], ["N", 0.5, 0.3333, 0.1224], ["N", 0.6667, 0.6667, 0.1224], ["N", 0.8333, 1.0, 0.1224], ["N", 0.6667, 0.1667, 0.1224], ["N", 0.8333, 0.5, 0.1224], ["N", 0.0, 0.8333, 0.1224], ["N", 1.0, 0.3333, 0.1224], ["Ga", 0.1667, 0.6667, 0.1634], ["Ga", 0.3333, 1.0, 0.1634], ["Ga", 0.1667, 0.1667, 0.1634], ["Ga", 0.3333, 0.5, 0.1634], ["Ga", 0.5, 0.8333, 0.1634], ["Ga", 0.5, 0.3333, 0.1634], ["Ga", 0.6667, 0.6667, 0.1634], ["Ga", 0.8333, 1.0, 0.1634], ["Ga", 0.6667, 0.1667, 0.1634], ["Ga", 0.8333, 0.5, 0.1634], ["Ga", 0.0, 0.8333, 0.1634], ["Ga", 1.0, 0.3333, 0.1634], ["N", 0.0, 0.5, 0.1768], ["N", 0.1667, 0.8333, 0.1768], ["N", 0.0, 0.0, 0.1768], ["N", 0.1667, 0.3333, 0.1768], ["N", 0.3333, 0.6667, 0.1768], ["N", 0.3333, 0.1667, 0.1768], ["N", 0.5, 0.5, 0.1768], ["N", 0.6667, 0.8333, 0.1768], ["N", 0.5, 0.0, 0.1768], ["N", 0.6667, 0.3333, 0.1768], ["N", 0.8333, 0.6667, 0.1768], ["N", 0.8333, 0.1667, 0.1768], ["Ga", 0.0, 0.5, 0.2179], ["Ga", 0.1667, 0.8333, 0.2179], ["Ga", 0.0, 0.0, 0.2179], ["Ga", 0.1667, 0.3333, 0.2179], ["Ga", 0.3333, 0.6667, 0.2179], ["Ga", 0.3333, 0.1667, 0.2179], ["Ga", 0.5, 0.5, 0.2179], ["Ga", 0.6667, 0.8333, 0.2179], ["Ga", 0.5, 0.0, 0.2179], ["Ga", 0.6667, 0.3333, 0.2179], ["Ga", 0.8333, 0.6667, 0.2179], ["Ga", 0.8333, 0.1667, 0.2179], ["N", 0.1667, 0.6667, 0.2313], ["N", 0.3333, 1.0, 0.2313], ["N", 0.1667, 0.1667, 0.2313], ["N", 0.3333, 0.5, 0.2313], ["N", 0.5, 0.8333, 0.2313], ["N", 0.5, 0.3333, 0.2313], ["N", 0.6667, 0.6667, 0.2313], ["N", 0.8333, 1.0, 0.2313], ["N", 0.6667, 0.1667, 0.2313], ["N", 0.8333, 0.5, 0.2313], ["N", 0.0, 0.8333, 0.2313], ["N", 1.0, 0.3333, 0.2313], ["H", 0.3333, 1.0, 0.2527], ["H", 0.1667, 0.1667, 0.2527], ["H", 0.3333, 0.5, 0.2527], ["H", 0.5, 0.8333, 0.2527], ["H", 0.6667, 0.6667, 0.2527], ["H", 0.6667, 0.1667, 0.2527], ["H", 0.8333, 0.5, 0.2527], ["H", 0.0, 0.8333, 0.2527], ["H", 1.0, 0.3333, 0.2527], ["Si", 0.8117, 0.1487, 0.6698], ["O", 0.5899, 0.2553, 0.6668], ["Er", 0.0594, 0.7189, 0.8783], ["N", 0.382, 0.3328, 0.7887], ["O", 0.2051, 0.2051, 0.6729], ["Si", 0.289, 0.7769, 0.6431], ["O", 0.7124, 0.8761, 0.7733], ["Si", 0.5434, 0.2029, 0.8446], ["N", 0.5232, 0.17, 0.7189], ["O", 0.6769, 0.9312, 0.8705], ["O", 0.363, 0.2841, 0.9191], ["Si", 0.0691, 0.1549, 0.694], ["O", 0.5209, 0.703, 0.7391], ["O", 0.089, 0.1578, 0.933], ["O", 0.7687, 0.046, 0.8224], ["Si", 0.4476, 0.3296, 0.8894], ["O", 0.4902, 0.1868, 0.8129], ["O", 0.4626, 0.8736, 0.6437], ["O", 0.2222, 0.8521, 0.6251], ["O", 0.0448, 0.9616, 0.8499], ["O", 0.05, 0.5406, 0.9627], ["O", 0.7522, 0.9075, 0.7203], ["Si", 0.6554, 0.2665, 0.6997], ["O", 0.1002, 0.6258, 0.7729], ["Si", 0.4977, 0.8168, 0.9491], ["O", 0.902, 0.211, 0.8756], ["O", 0.9557, 0.9759, 0.8034], ["O", 0.413, 0.0179, 0.9146], ["Si", 0.3613, 0.6767, 0.8252], ["O", 0.5295, 0.5111, 0.6254], ["Si", 0.7631, 0.5559, 0.726], ["Si", 0.6294, 0.9709, 0.8404], ["Si", 0.3215, 0.0251, 0.8879], ["O", 0.5208, 0.1137, 0.6203], ["O", 0.1556, 0.3133, 0.6266], ["O", 0.949, 0.919, 0.7517], ["Si", 0.9291, 0.0478, 0.9437], ["O", 0.5408, 0.8393, 0.9166], ["O", 0.0497, 0.0373, 0.6279], ["Si", 0.6404, 0.4129, 0.9364], ["O", 0.3874, 0.0774, 0.766], ["O", 0.2193, 0.0684, 0.805], ["O", 0.9354, 0.5393, 0.8182], ["O", 0.2202, 0.6871, 0.8203], ["Si", 0.5767, 0.843, 0.6579], ["Si", 0.2572, 0.435, 0.8615], ["O", 0.1616, 0.3589, 0.7752], ["N", 0.3314, 0.7045, 0.959], ["O", 0.5117, 0.7382, 0.6834], ["O", 0.556, 0.9646, 0.7455], ["O", 0.8127, 0.4916, 0.939], ["O", 0.7112, 0.9829, 0.6678], ["O", 0.8196, 0.3264, 0.9746], ["O", 0.6375, 0.781, 0.6319], ["N", 0.6835, 0.3682, 0.8468], ["Si", 0.3713, 0.1719, 0.7912], ["O", 0.2337, 0.7584, 0.6747], ["O", 0.8747, 0.1301, 0.9626], ["O", 0.402, 0.4779, 0.7015], ["O", 0.6092, 0.79, 0.9652], ["Si", 0.7615, 0.4577, 0.8774], ["O", 0.2593, 0.8915, 0.8685], ["O", 0.153, 0.8115, 0.9638], ["Er", 0.5569, 0.5558, 0.7787], ["O", 0.9219, 0.1376, 0.765], ["Si", 0.8836, 0.9807, 0.7744], ["Si", 0.2276, 0.1424, 0.9312], ["O", 0.3146, 0.8903, 0.7243], ["O", 0.5848, 0.4795, 0.9597], ["O", 0.1447, 0.6921, 0.9159], ["Si", 0.2342, 0.7414, 0.7085], ["O", 0.101, 0.2398, 0.7231], ["O", 0.0743, 0.6467, 0.7187], ["O", 0.5705, 0.0732, 0.8497], ["O", 0.1948, 0.027, 0.9064], ["N", 0.6234, 0.424, 0.9007], ["N", 0.4253, 0.1847, 0.8711], ["O", 0.6782, 0.1062, 0.9138], ["O", 0.7753, 0.2228, 0.6945], ["O", 0.9944, 0.392, 0.7423], ["O", 0.6531, 0.5974, 0.6705], ["O", 0.5033, 0.8276, 0.8252], ["O", 0.3706, 0.5655, 0.8021], ["Si", 0.649, 0.2355, 0.637], ["O", 0.0641, 0.7993, 0.8089], ["Si", 0.433, 0.6293, 0.7095], ["Si", 0.0799, 0.6628, 0.8044], ["O", 0.7148, 0.5734, 0.8062], ["Si", 0.0458, 0.2831, 0.7514], ["Si", 0.0773, 0.9466, 0.8179], ["O", 0.3864, 0.4155, 0.8734], ["Si", 0.4478, 0.0312, 0.7388], ["N", 0.181, 0.3298, 0.8328], ["Er", 0.4737, 0.3895, 0.671], ["Si", 0.5517, 0.0955, 0.9326], ["Si", 0.1794, 0.6986, 0.948], ["Si", 0.8838, 0.8756, 0.7203], ["O", 0.7821, 0.2035, 0.6394], ["O", 0.5836, 0.2454, 0.9455], ["O", 0.8244, 0.6146, 0.8596], ["O", 0.8468, 0.7178, 0.7141], ["Si", 0.904, 0.4181, 0.9472], ["O", 0.9421, 0.9337, 0.9632], ["O", 0.3303, 0.2159, 0.6275], ["O", 0.2665, 0.6374, 0.6266], ["O", 0.8179, 0.6955, 0.6241], ["O", 0.7143, 0.3824, 0.6212], ["O", 0.7312, 0.4373, 0.7021], ["Si", 0.6869, 0.9682, 0.9033], ["Er", 0.9643, 0.1163, 0.8446], ["Si", 0.6303, 0.8713, 0.744], ["O", 0.2764, 0.1193, 0.9615], ["O", 0.622, 0.524, 0.7404], ["Si", 0.6711, 0.6445, 0.6391], ["O", 0.9694, 0.186, 0.6738], ["N", 0.9182, 0.4733, 0.8834], ["Si", 0.0079, 0.545, 0.7456], ["O", 0.826, 0.9767, 0.9167], ["O", 0.8575, 0.5316, 0.7493], ["O", 0.9521, 0.3435, 0.9252], ["O", 0.2937, 0.6373, 0.7152], ["O", 0.9991, 0.9881, 0.6987], ["Si", 0.9756, 0.36, 0.8907], ["Si", 0.2662, 0.38, 0.8015], ["Si", 0.1768, 0.1868, 0.6382], ["O", 0.3413, 0.6027, 0.855], ["O", 0.1442, 0.4199, 0.8852], ["O", 0.5276, 0.9857, 0.9598], ["Si", 0.7852, 0.524, 0.8286]]}, "structure_after_r2scan": {"lattice_angstrom": [[9.567, 5.524, 0.0], [-9.567, 5.524, 0.0], [0.0, 0.0, 47.684]], "sites_fractional": [["Ga", 0.9994, 0.506, 0.5825], ["Ga", 0.1683, 0.8387, 0.5883], ["Ga", 0.0065, 0.0052, 0.5907], ["Ga", 0.1678, 0.334, 0.5897], ["Ga", 0.3231, 0.6637, 0.5907], ["Ga", 0.3379, 0.1708, 0.5913], ["Ga", 0.4968, 0.4983, 0.5879], ["Ga", 0.6585, 0.8298, 0.5902], ["Ga", 0.4969, 0.0112, 0.5881], ["Ga", 0.6696, 0.3431, 0.5843], ["Ga", 0.8315, 0.6742, 0.588], ["Ga", 0.8307, 0.1699, 0.5865], ["N", 0.1652, 0.6703, 0.5735], ["N", 0.3302, 0.0051, 0.574], ["N", 0.1684, 0.1699, 0.5745], ["N", 0.3309, 0.503, 0.5758], ["N", 0.495, 0.8373, 0.5778], ["N", 0.4983, 0.3349, 0.5741], ["N", 0.6613, 0.6701, 0.5742], ["N", 0.8302, 0.9998, 0.5784], ["N", 0.6716, 0.1723, 0.573], ["N", 0.8377, 0.5125, 0.5729], ["N", 0.0007, 0.8383, 0.5755], ["N", 0.9987, 0.3361, 0.576], ["Ga", 0.1683, 0.669, 0.5332], ["Ga", 0.3326, 0.0017, 0.534], ["Ga", 0.1677, 0.1667, 0.5347], ["Ga", 0.333, 0.5004, 0.5347], ["Ga", 0.4991, 0.8337, 0.5353], ["Ga", 0.4974, 0.3324, 0.5338], ["Ga", 0.6656, 0.6669, 0.5339], ["Ga", 0.8333, 0.9987, 0.5349], ["Ga", 0.6668, 0.1666, 0.5329], ["Ga", 0.8335, 0.5023, 0.5325], ["Ga", 0.0008, 0.8345, 0.5347], ["Ga", 0.0008, 0.3328, 0.5336], ["N", 0.0, 0.5, 0.5205], ["N", 0.1667, 0.8333, 0.5205], ["N", 0.0, 0.0, 0.5205], ["N", 0.1667, 0.3333, 0.5205], ["N", 0.3333, 0.6667, 0.5205], ["N", 0.3333, 0.1667, 0.5205], ["N", 0.5, 0.5, 0.5205], ["N", 0.6667, 0.8333, 0.5205], ["N", 0.5, 0.0, 0.5205], ["N", 0.6667, 0.3333, 0.5205], ["N", 0.8333, 0.6667, 0.5205], ["N", 0.8333, 0.1667, 0.5205], ["Ga", 0.0, 0.5, 0.4795], ["Ga", 0.1667, 0.8333, 0.4795], ["Ga", 0.0, 0.0, 0.4795], ["Ga", 0.1667, 0.3333, 0.4795], ["Ga", 0.3333, 0.6667, 0.4795], ["Ga", 0.3333, 0.1667, 0.4795], ["Ga", 0.5, 0.5, 0.4795], ["Ga", 0.6667, 0.8333, 0.4795], ["Ga", 0.5, 0.0, 0.4795], ["Ga", 0.6667, 0.3333, 0.4795], ["Ga", 0.8333, 0.6667, 0.4795], ["Ga", 0.8333, 0.1667, 0.4795], ["N", 0.1667, 0.6667, 0.466], ["N", 0.3333, 1.0, 0.466], ["N", 0.1667, 0.1667, 0.466], ["N", 0.3333, 0.5, 0.466], ["N", 0.5, 0.8333, 0.466], ["N", 0.5, 0.3333, 0.466], ["N", 0.6667, 0.6667, 0.466], ["N", 0.8333, 1.0, 0.466], ["N", 0.6667, 0.1667, 0.466], ["N", 0.8333, 0.5, 0.466], ["N", 0.0, 0.8333, 0.466], ["N", 1.0, 0.3333, 0.466], ["Ga", 0.1667, 0.6667, 0.425], ["Ga", 0.3333, 1.0, 0.425], ["Ga", 0.1667, 0.1667, 0.425], ["Ga", 0.3333, 0.5, 0.425], ["Ga", 0.5, 0.8333, 0.425], ["Ga", 0.5, 0.3333, 0.425], ["Ga", 0.6667, 0.6667, 0.425], ["Ga", 0.8333, 1.0, 0.425], ["Ga", 0.6667, 0.1667, 0.425], ["Ga", 0.8333, 0.5, 0.425], ["Ga", 0.0, 0.8333, 0.425], ["Ga", 1.0, 0.3333, 0.425], ["N", 0.0, 0.5, 0.4116], ["N", 0.1667, 0.8333, 0.4116], ["N", 0.0, 0.0, 0.4116], ["N", 0.1667, 0.3333, 0.4116], ["N", 0.3333, 0.6667, 0.4116], ["N", 0.3333, 0.1667, 0.4116], ["N", 0.5, 0.5, 0.4116], ["N", 0.6667, 0.8333, 0.4116], ["N", 0.5, 0.0, 0.4116], ["N", 0.6667, 0.3333, 0.4116], ["N", 0.8333, 0.6667, 0.4116], ["N", 0.8333, 0.1667, 0.4116], ["Ga", 0.0, 0.5, 0.3705], ["Ga", 0.1667, 0.8333, 0.3705], ["Ga", 0.0, 0.0, 0.3705], ["Ga", 0.1667, 0.3333, 0.3705], ["Ga", 0.3333, 0.6667, 0.3705], ["Ga", 0.3333, 0.1667, 0.3705], ["Ga", 0.5, 0.5, 0.3705], ["Ga", 0.6667, 0.8333, 0.3705], ["Ga", 0.5, 0.0, 0.3705], ["Ga", 0.6667, 0.3333, 0.3705], ["Ga", 0.8333, 0.6667, 0.3705], ["Ga", 0.8333, 0.1667, 0.3705], ["N", 0.1667, 0.6667, 0.3571], ["N", 0.3333, 1.0, 0.3571], ["N", 0.1667, 0.1667, 0.3571], ["N", 0.3333, 0.5, 0.3571], ["N", 0.5, 0.8333, 0.3571], ["N", 0.5, 0.3333, 0.3571], ["N", 0.6667, 0.6667, 0.3571], ["N", 0.8333, 1.0, 0.3571], ["N", 0.6667, 0.1667, 0.3571], ["N", 0.8333, 0.5, 0.3571], ["N", 0.0, 0.8333, 0.3571], ["N", 1.0, 0.3333, 0.3571], ["H", 0.3333, 1.0, 0.3357], ["H", 0.1667, 0.1667, 0.3357], ["H", 0.3333, 0.5, 0.3357], ["H", 0.5, 0.8333, 0.3357], ["H", 0.6667, 0.6667, 0.3357], ["H", 0.6667, 0.1667, 0.3357], ["H", 0.8333, 0.5, 0.3357], ["H", 0.0, 0.8333, 0.3357], ["H", 1.0, 0.3333, 0.3357], ["Ga", 0.0019, 0.498, 0.002], ["Ga", 0.1681, 0.8292, 0.9999], ["Ga", 0.9919, 0.991, 0.999], ["Ga", 0.1698, 0.3299, 0.0055], ["Ga", 0.3353, 0.6657, 0.9993], ["Ga", 0.329, 0.1587, 0.9976], ["Ga", 0.516, 0.4931, 0.9953], ["Ga", 0.668, 0.833, 0.001], ["Ga", 0.5, 0.9939, 0.0007], ["Ga", 0.6775, 0.3261, 0.9997], ["Ga", 0.8373, 0.6697, 0.0051], ["Ga", 0.8335, 0.1656, 0.9972], ["N", 0.169, 0.6626, 0.0149], ["N", 0.3343, 0.997, 0.0126], ["N", 0.1631, 0.1598, 0.0132], ["N", 0.344, 0.4967, 0.0103], ["N", 0.4982, 0.8296, 0.0149], ["N", 0.5029, 0.3235, 0.0114], ["N", 0.667, 0.662, 0.0131], ["N", 0.8318, 0.9968, 0.0147], ["N", 0.6646, 0.1565, 0.0141], ["N", 0.8355, 0.5024, 0.0142], ["N", 0.0046, 0.8331, 0.0142], ["N", 0.0038, 0.331, 0.0137], ["Ga", 0.1677, 0.667, 0.0547], ["Ga", 0.3341, 0.9999, 0.0537], ["Ga", 0.1658, 0.1639, 0.0545], ["Ga", 0.3368, 0.5017, 0.0537], ["Ga", 0.4998, 0.8337, 0.0547], ["Ga", 0.5001, 0.3316, 0.053], ["Ga", 0.6654, 0.6662, 0.0544], ["Ga", 0.8329, 0.9999, 0.0543], ["Ga", 0.6664, 0.1645, 0.0543], ["Ga", 0.8332, 0.4997, 0.0552], ["Ga", 0.0017, 0.8346, 0.0549], ["Ga", 0.9987, 0.3319, 0.0548], ["N", 0.0, 0.5, 0.0679], ["N", 0.1667, 0.8333, 0.0679], ["N", 0.0, 0.0, 0.0679], ["N", 0.1667, 0.3333, 0.0679], ["N", 0.3333, 0.6667, 0.0679], ["N", 0.3333, 0.1667, 0.0679], ["N", 0.5, 0.5, 0.0679], ["N", 0.6667, 0.8333, 0.0679], ["N", 0.5, 0.0, 0.0679], ["N", 0.6667, 0.3333, 0.0679], ["N", 0.8333, 0.6667, 0.0679], ["N", 0.8333, 0.1667, 0.0679], ["Ga", 0.0, 0.5, 0.1089], ["Ga", 0.1667, 0.8333, 0.1089], ["Ga", 0.0, 0.0, 0.1089], ["Ga", 0.1667, 0.3333, 0.1089], ["Ga", 0.3333, 0.6667, 0.1089], ["Ga", 0.3333, 0.1667, 0.1089], ["Ga", 0.5, 0.5, 0.1089], ["Ga", 0.6667, 0.8333, 0.1089], ["Ga", 0.5, 0.0, 0.1089], ["Ga", 0.6667, 0.3333, 0.1089], ["Ga", 0.8333, 0.6667, 0.1089], ["Ga", 0.8333, 0.1667, 0.1089], ["N", 0.1667, 0.6667, 0.1224], ["N", 0.3333, 1.0, 0.1224], ["N", 0.1667, 0.1667, 0.1224], ["N", 0.3333, 0.5, 0.1224], ["N", 0.5, 0.8333, 0.1224], ["N", 0.5, 0.3333, 0.1224], ["N", 0.6667, 0.6667, 0.1224], ["N", 0.8333, 1.0, 0.1224], ["N", 0.6667, 0.1667, 0.1224], ["N", 0.8333, 0.5, 0.1224], ["N", 0.0, 0.8333, 0.1224], ["N", 1.0, 0.3333, 0.1224], ["Ga", 0.1667, 0.6667, 0.1634], ["Ga", 0.3333, 1.0, 0.1634], ["Ga", 0.1667, 0.1667, 0.1634], ["Ga", 0.3333, 0.5, 0.1634], ["Ga", 0.5, 0.8333, 0.1634], ["Ga", 0.5, 0.3333, 0.1634], ["Ga", 0.6667, 0.6667, 0.1634], ["Ga", 0.8333, 1.0, 0.1634], ["Ga", 0.6667, 0.1667, 0.1634], ["Ga", 0.8333, 0.5, 0.1634], ["Ga", 0.0, 0.8333, 0.1634], ["Ga", 1.0, 0.3333, 0.1634], ["N", 0.0, 0.5, 0.1768], ["N", 0.1667, 0.8333, 0.1768], ["N", 0.0, 0.0, 0.1768], ["N", 0.1667, 0.3333, 0.1768], ["N", 0.3333, 0.6667, 0.1768], ["N", 0.3333, 0.1667, 0.1768], ["N", 0.5, 0.5, 0.1768], ["N", 0.6667, 0.8333, 0.1768], ["N", 0.5, 0.0, 0.1768], ["N", 0.6667, 0.3333, 0.1768], ["N", 0.8333, 0.6667, 0.1768], ["N", 0.8333, 0.1667, 0.1768], ["Ga", 0.0, 0.5, 0.2179], ["Ga", 0.1667, 0.8333, 0.2179], ["Ga", 0.0, 0.0, 0.2179], ["Ga", 0.1667, 0.3333, 0.2179], ["Ga", 0.3333, 0.6667, 0.2179], ["Ga", 0.3333, 0.1667, 0.2179], ["Ga", 0.5, 0.5, 0.2179], ["Ga", 0.6667, 0.8333, 0.2179], ["Ga", 0.5, 0.0, 0.2179], ["Ga", 0.6667, 0.3333, 0.2179], ["Ga", 0.8333, 0.6667, 0.2179], ["Ga", 0.8333, 0.1667, 0.2179], ["N", 0.1667, 0.6667, 0.2313], ["N", 0.3333, 1.0, 0.2313], ["N", 0.1667, 0.1667, 0.2313], ["N", 0.3333, 0.5, 0.2313], ["N", 0.5, 0.8333, 0.2313], ["N", 0.5, 0.3333, 0.2313], ["N", 0.6667, 0.6667, 0.2313], ["N", 0.8333, 1.0, 0.2313], ["N", 0.6667, 0.1667, 0.2313], ["N", 0.8333, 0.5, 0.2313], ["N", 0.0, 0.8333, 0.2313], ["N", 1.0, 0.3333, 0.2313], ["H", 0.3333, 1.0, 0.2527], ["H", 0.1667, 0.1667, 0.2527], ["H", 0.3333, 0.5, 0.2527], ["H", 0.5, 0.8333, 0.2527], ["H", 0.6667, 0.6667, 0.2527], ["H", 0.6667, 0.1667, 0.2527], ["H", 0.8333, 0.5, 0.2527], ["H", 0.0, 0.8333, 0.2527], ["H", 1.0, 0.3333, 0.2527], ["Si", 0.7933, 0.1448, 0.6702], ["O", 0.5729, 0.2506, 0.6649], ["Er", 0.1193, 0.6482, 0.8738], ["N", 0.367, 0.3344, 0.7888], ["O", 0.1846, 0.1937, 0.6737], ["Si", 0.2746, 0.7742, 0.6433], ["O", 0.6818, 0.8631, 0.7732], ["Si", 0.5147, 0.192, 0.845], ["N", 0.4899, 0.1448, 0.7147], ["O", 0.6547, 0.9213, 0.8699], ["O", 0.346, 0.2855, 0.9196], ["Si", 0.0475, 0.1439, 0.6943], ["O", 0.4897, 0.6938, 0.7389], ["O", 0.075, 0.1558, 0.9356], ["O", 0.7448, 0.0421, 0.822], ["Si", 0.4291, 0.3235, 0.8895], ["O", 0.4456, 0.1662, 0.8146], ["O", 0.4484, 0.8738, 0.6433], ["O", 0.2052, 0.8461, 0.6251], ["O", 0.0514, 0.9947, 0.8468], ["O", 0.0431, 0.5334, 0.9626], ["O", 0.7241, 0.8934, 0.7202], ["Si", 0.6261, 0.2537, 0.6983], ["O", 0.0711, 0.6209, 0.7718], ["Si", 0.4938, 0.8111, 0.9494], ["O", 0.8905, 0.188, 0.8775], ["O", 0.9204, 0.9592, 0.8034], ["O", 0.3945, 0.0069, 0.9149], ["Si", 0.3364, 0.6717, 0.8242], ["O", 0.5222, 0.509, 0.6259], ["Si", 0.7327, 0.5454, 0.7262], ["Si", 0.6073, 0.9656, 0.8403], ["Si", 0.2943, 0.0111, 0.889], ["O", 0.5085, 0.117, 0.6183], ["O", 0.1452, 0.3081, 0.627], ["O", 0.9191, 0.9056, 0.7517], ["Si", 0.9132, 0.0376, 0.9437], ["O", 0.5318, 0.8319, 0.9168], ["O", 0.0392, 0.0331, 0.6281], ["Si", 0.6296, 0.4049, 0.9358], ["O", 0.3778, 0.0815, 0.7648], ["O", 0.184, 0.0656, 0.7969], ["O", 0.9101, 0.5328, 0.8169], ["O", 0.1905, 0.678, 0.8205], ["Si", 0.5587, 0.8398, 0.6584], ["Si", 0.2369, 0.4267, 0.8612], ["O", 0.1347, 0.3437, 0.7757], ["N", 0.3303, 0.6951, 0.9603], ["O", 0.4862, 0.7313, 0.683], ["O", 0.5326, 0.9571, 0.7451], ["O", 0.802, 0.4821, 0.9388], ["O", 0.6898, 0.9789, 0.6697], ["O", 0.8151, 0.3234, 0.9749], ["O", 0.624, 0.7811, 0.6322], ["N", 0.6582, 0.3564, 0.8464], ["Si", 0.3483, 0.1689, 0.7897], ["O", 0.2172, 0.7561, 0.6747], ["O", 0.8472, 0.1107, 0.9625], ["O", 0.3836, 0.4717, 0.701], ["O", 0.6082, 0.7889, 0.9654], ["Si", 0.7459, 0.4514, 0.8765], ["O", 0.229, 0.8709, 0.8712], ["O", 0.1528, 0.8028, 0.9627], ["Er", 0.5357, 0.5555, 0.7802], ["O", 0.8933, 0.1255, 0.7646], ["Si", 0.8533, 0.9681, 0.7742], ["Si", 0.2145, 0.1419, 0.932], ["O", 0.2855, 0.8735, 0.726], ["O", 0.5804, 0.4726, 0.9605], ["O", 0.1584, 0.6672, 0.9159], ["Si", 0.2081, 0.73, 0.7084], ["O", 0.0778, 0.2267, 0.7236], ["O", 0.0466, 0.6336, 0.7175], ["O", 0.5448, 0.0635, 0.8501], ["O", 0.178, 0.0242, 0.9083], ["N", 0.6065, 0.4148, 0.9006], ["N", 0.3998, 0.1733, 0.8723], ["O", 0.6633, 0.0977, 0.9132], ["O", 0.7594, 0.229, 0.6934], ["O", 0.9739, 0.3823, 0.7423], ["O", 0.6401, 0.6049, 0.6712], ["O", 0.4779, 0.8205, 0.8253], ["O", 0.3462, 0.5601, 0.8023], ["Si", 0.6373, 0.2327, 0.6362], ["O", 0.0449, 0.7999, 0.8083], ["Si", 0.4072, 0.6206, 0.7091], ["Si", 0.051, 0.6592, 0.8034], ["O", 0.6901, 0.567, 0.8061], ["Si", 0.0207, 0.2704, 0.7515], ["Si", 0.0589, 0.9499, 0.8156], ["O", 0.3684, 0.413, 0.8733], ["Si", 0.4226, 0.0198, 0.738], ["N", 0.16, 0.3276, 0.8326], ["Er", 0.4736, 0.395, 0.6735], ["Si", 0.5362, 0.0863, 0.9319], ["Si", 0.1796, 0.6866, 0.9482], ["Si", 0.8567, 0.8633, 0.7203], ["O", 0.7635, 0.1907, 0.6387], ["O", 0.5719, 0.2369, 0.9455], ["O", 0.8022, 0.6013, 0.859], ["O", 0.8232, 0.7061, 0.7141], ["Si", 0.8953, 0.412, 0.9469], ["O", 0.9306, 0.9263, 0.9637], ["O", 0.3198, 0.2117, 0.6283], ["O", 0.2562, 0.6358, 0.6267], ["O", 0.8067, 0.6966, 0.6245], ["O", 0.7141, 0.3815, 0.6209], ["O", 0.6765, 0.4229, 0.7015], ["Si", 0.6758, 0.9617, 0.9026], ["Er", 0.946, 0.1142, 0.8417], ["Si", 0.6025, 0.8604, 0.7437], ["O", 0.2671, 0.1193, 0.9622], ["O", 0.6005, 0.5259, 0.7423], ["Si", 0.6597, 0.6463, 0.6396], ["O", 0.9498, 0.1793, 0.6743], ["N", 0.8969, 0.4527, 0.883], ["Si", 0.9816, 0.5327, 0.7447], ["O", 0.8125, 0.9666, 0.9166], ["O", 0.8253, 0.5064, 0.7467], ["O", 0.9398, 0.3305, 0.9259], ["O", 0.264, 0.6217, 0.7139], ["O", 0.9716, 0.976, 0.6986], ["Si", 0.9498, 0.3381, 0.8913], ["Si", 0.2447, 0.3719, 0.8011], ["Si", 0.166, 0.1816, 0.6391], ["O", 0.3048, 0.5994, 0.8553], ["O", 0.1225, 0.4214, 0.8842], ["O", 0.5171, 0.9783, 0.9597], ["Si", 0.7591, 0.5153, 0.8286]]}, "definitions": "The barrier for holes is the channel's valence edge less the insulator's, and that for electrons is the insulator's conduction edge less the channel's. By our own rule, the glass's valence edge passes over one filled level for every 20 anions, which in oxides usually puts it 0.2 to 0.7 eV under the highest, and with nitrogen can put it further. Its conduction edge passes over up to as many empty levels that are spread over fewer than ten atoms.", "run_times": ["r²SCAN and HSE06 on the channel's crystal in our DFT code (4 atoms): 11 s on 16 vCPUs (Intel Xeon).", "melt, quench and vibrations of the glass with PET-MAD, 6 runs (114 atoms): 1,240 to 2,476 s each on 4 vCPUs (AMD EPYC, Intel Xeon).", "r²SCAN relaxation of the glass in our DFT code, 6 runs (114 atoms): 163 to 349 s each on 16 vCPUs (AMD EPYC, Intel Xeon).", "levels of the glass in our DFT code, once with HSE06 and twice with dielectric-dependent PBE0, 6 runs (114 atoms): 225 to 334 s each on 16 vCPUs (AMD EPYC, Intel Xeon).", "melt and quench of the insulator on the channel with PET-MAD, 10 runs (297 atoms): 1,537 to 3,090 s each on 16 vCPUs (AMD EPYC).", "r²SCAN relaxation of the stack in our DFT code, 10 runs (387 atoms): 338 to 2,160 s each on 16 vCPUs (AMD EPYC, Intel Xeon)."]}